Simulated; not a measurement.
{"formula": "Rb3NpSe4", "space_group": "P2/c", "property": "band gap", "method": {"name": "HSE06, without phonons or spin–orbit coupling", "program": "dft", "known_error": "We have no test on such magnets, and in our tests on four magnetic dioxides of actinides HSE06 missed the measured gap by 0.3 eV on average."}, "notes": ["Whether the gap is direct is judged in the zone of the magnetic cell, which is twice as large as the crystal's primitive cell and folds its bands.", "HSE06 with spin–orbit coupling isn't set up here for magnets.", "Spin–orbit coupling, which is left out, splits a partly filled f shell, and may change this gap markedly.", "The remaining notes are on the crystal's structure and ground state.", "A partly filled 5f shell has several states in r²SCAN, and a calculation can end in one that is up to 0.1 eV per atom above the lowest, with another gap and another ranking of the magnetic orders.", "The ground state's moments on neptunium are the spins alone, without the orbital moments that spin–orbit coupling brings. The real moments on neptunium, and their order, may be quite different, or they may vanish.", "r²SCAN puts the filled 5f levels of neptunium too high and the empty ones too low, so the real gap may be much wider than r²SCAN's.", "r²SCAN+rVV10 can choose the wrong magnetic order, or give one to a crystal that really has none."], "structure": {"cell": {"a": 8.353, "b": 9.355, "c": 7.5, "beta": 109.37}, "sites": [["Rb", "2e", 0, 0.1079, 0.25], ["Rb", "2e", 0, 0.6098, 0.25], ["Rb", "2f", 0.5, 0.3895, 0.25], ["Np", "2f", 0.5, 0.8843, 0.25], ["Se", "4g", 0.283, 0.3168, 0.5479], ["Se", "4g", 0.3144, 0.1007, 1.0012]], "relaxed_in": "r²SCAN+rVV10", "starting_structure": "a calculated one from the Alexandria database"}, "values": {"band_gap_eV": 0.98, "gap_type": "indirect", "least_direct_gap_eV": 1.07, "band_gap_with_spin_orbit_eV": null}, "ground_state": {"method": "r²SCAN+rVV10", "program": "dft", "energy_above_hull_meV_per_atom": 57, "band_gap_eV": 0.69, "band_gap_with_spin_orbit_eV": 0.62, "magnetic_order": "antiferromagnetic"}, "run_times": {"this_property": ["HSE06 single point with band energies, 2 runs (32 atoms, 4 k-points, bands at 6 k-points, spin-polarised): 24 to 25 min each on 32 vCPUs (Intel Xeon).", "PBEsol+U single point, 2 runs (32 atoms, 3 k-points, spin-polarised): 50 s to 1.8 min each on 4 vCPUs (Intel Xeon).", "PBEsol+U search for the lowest filling of the orbitals (32 atoms, 3 k-points, spin-polarised, light settings): 1.8 min on 4 vCPUs (Intel Xeon).", "Together these used 27 vCPU-hours."]}}